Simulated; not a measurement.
{"formula": "KLaPdO3", "space_group": "C2/m", "property": "electronic permittivity and Born charges", "method": {"name": "HSE06 perturbation theory, with the ions held, on the structure from r²SCAN", "program": "dft", "known_error": "In our tests of HSE06 on 19 crystals without moments, the electronic permittivity was typically 2% from the measured one, and at worst 35% too low."}, "notes": ["The indices and the reflectance, at normal incidence, hold well below the gap and above the vibrations, and the polarisability is by Clausius and Mossotti's relation. A single permittivity is a mean over directions, and the single index and the reflectance follow from the mean electronic permittivity. The principal indices are listed lowest first, and the birefringence is their spread.", "Tensors have x along a and y in the plane of a and b, and a Born tensor is that of the atom at its site's listed position, with a row for each direction of the field. An element's sites are numbered in the structure's order.", "The structure's stability wasn't tested in HSE06."], "caution": "Some of these results are doubtful; see the notes after them.", "structure": {"cell": {"a": 13.437, "b": 3.987, "c": 7.455, "beta": 105.69}, "sites": [["K", "4i", 0.1415, 0, 0.0654], ["La", "4i", 0.1504, 0, 0.5843], ["Pd", "4i", 0.4935, 0, 0.728], ["O", "4i", 0.0069, 0, 0.3028], ["O", "4i", 0.3338, 0, 0.6375], ["O", "4i", 0.3492, 0, 0.2132]], "relaxed_in": "r²SCAN", "starting_structure": "a measured one from the Crystallography Open Database"}, "values": {"electronic_permittivity": 4.42, "refractive_index": 2.1, "principal_refractive_indices": [1.887, 2.167, 2.235], "birefringence": 0.348, "reflectance_below_the_gap": 0.126, "electronic_polarisability_Å3_per_formula_unit": 12.2, "electronic_permittivity_tensor": [[4.68, 0, 0.14], [0, 5.0, 0], [0.14, 0, 3.58]], "born_charges_e": [{"site": "K", "mean": 1.28, "tensor": [[1.19, 0, 0.06], [0, 1.1, 0], [0, 0, 1.56]]}, {"site": "La", "mean": 3.97, "tensor": [[4.77, 0, -0.25], [0, 4.13, 0], [0.06, 0, 3.0]]}, {"site": "Pd", "mean": 1.52, "tensor": [[2.11, 0, 0.67], [0, 2.69, 0], [0.57, 0, -0.24]]}, {"site": "O1", "mean": -2.24, "tensor": [[-1.58, 0, -0.09], [0, -3.95, 0], [-0.08, 0, -1.2]]}, {"site": "O2", "mean": -2.37, "tensor": [[-3.86, 0, -0.35], [0, -1.81, 0], [-0.34, 0, -1.43]]}, {"site": "O3", "mean": -2.16, "tensor": [[-2.64, 0, -0.04], [0, -2.16, 0], [-0.21, 0, -1.69]]}]}, "ground_state": {"method": "r²SCAN", "program": "dft", "energy_above_hull_meV_per_atom": 0, "magnetic_order": "none"}, "notes_on_the_results": {"notes": ["Where the gap without exact exchange is narrow or closed, as it is here, HSE06's electronic permittivity can be far off.", "The remaining notes are on the crystal's structure and ground state.", "In our tests on compounds of Rh, Ir, Pd, Pt or Au with oxygen or a halogen, so narrow a gap in r²SCAN was typically 45 to 65% narrower than HSE06's, which may itself be too wide."]}, "run_times": {"this_property": ["HSE06 single point (12 atoms, 60 k-points): 36 s on 16 vCPUs (Intel Xeon).", "HSE06 DFPT permittivity and Born charges with their ground state (12 atoms, 60 k-points, further k-points of its own for the field's response): 5.2 min on 32 vCPUs (Intel Xeon).", "Together these used 2.9 vCPU-hours."]}}